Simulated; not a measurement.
{"material": "amorphous SiO₂/largely crystalline HfO₂ with an oxide layer of 75% Sr and 25% Ti", "family": "dipole layers between amorphous silica and largely crystalline hafnia", "design": {"dopant": "Ti", "codopant": "Sr", "share": 75}, "added_cations_1e14_per_cm2": {"Sr": 5.44, "Ti": 1.81}, "method": "Learned potentials made this structure. NEP89 quenched the two films, and PET-MAD relaxed them, and then, with every mass set to 25 u, melted the middle of the stack at 5000 K, held it at 3200 K for 4.5 ps, cooled it to 1400 K in 9 ps and then to 100 K, and relaxed it. r²SCAN at 500 eV (PAW, Γ point, dipole correction) then relaxed it for up to 12 steps, towards 0.12 eV/Å. Atoms tagged 0 stayed where the potentials put them, and those tagged 2 moved as one body. The undoped stacks' and crystalline oxides' values were calculated beforehand in the DFT code, with the same PAW files. A threshold shift is the vacuum step of a blank, which is the same stack with a layer of HfO₂, less this stack's.", "check_against_measurements": "This method missed its check: for six elements, differences between mean shifts were 0.32 V off, where 0.25 was allowed and predicting no change gives 0.44. That supports a large change's direction, and not its size. The other quantities are unchecked. Measured with Sr alone, in other stacks: the most negative of five caps of unknown dose (Kirsch et al., Applied Physics Letters, 2008), whose shifts were 0.25 to 0.6 V in size (Sivasubramani et al., VLSI Symposium 2007). Measured with Ti alone, in other stacks: about +0.25 V for 1 nm of its oxide (Maeng et al., Applied Physics Letters 96, 082905, 2010).", "limits": "There is no silicon channel, gate metal or fixed charge, and the layer was put at the interface by hand. The potentials have no explicit long-range electrostatics. PET-MAD's energies favour large dipoles more than r²SCAN's do, so it probably exaggerates differences between layers. The slab's free faces can set its gap. The melt's height is fixed by an assumed volume for each oxide, which the added thickness mostly repeats.", "note": "This is one small glass. Its step scatters from glass to glass by 0.6 to 1.2 V, depending on the layer, so only the mean of many is a prediction. A state's shares are as the DFT code divides it among the atoms, and another division would give other shares.", "zero_of_the_shifts": "The blank only adds HfO₂ to HfO₂, which should shift nothing, yet its vacuum step lies 0.26 ± 0.05 V from that of the stack with no layer, for an unknown cause. So the zero of these shifts is unsure by about that much, and those from the blank were mostly more negative than the measured ones.", "threshold_shift_of_all_cells_V": {"mean": -0.927, "standard_error": 0.08, "cells": 128, "mean_from_the_stack_with_no_layer": -0.662}, "r2SCAN": {"vacuum_step_hafnia_less_silica_eV": -1.414, "slab_gap_eV": 3.487, "highest_filled_state_shares": {"O": 0.95, "Si": 0.04, "Hf": 0.0, "Sr": 0.01, "Ti": 0.0}, "lowest_empty_state_shares": {"O": 0.21, "Si": 0.02, "Hf": 0.04, "Sr": 0.0, "Ti": 0.73}, "threshold_shift_V": 0.867, "largest_force_left_eV_per_angstrom": 0.999, "dopants": {"Sr": {"effective_coordination_number": 5.12, "oxygen_bond_angstrom": 2.522, "share_of_its_oxygens_on_Si": 0.52, "share_of_its_oxygens_on_Hf": 0.44}, "Ti": {"effective_coordination_number": 4.26, "oxygen_bond_angstrom": 1.857, "share_of_its_oxygens_on_Si": 0.44, "share_of_its_oxygens_on_Hf": 0.56}}, "Si_O_Si_bridges": 43, "oxygens_on_one_Si": 10, "O_O_bonds": 0}, "structure_from_the_learned_potentials": {"cell_angstrom": [10.5, 10.5, 29.0], "elements": "O O Si Si O O O O O Si O O O Si Si Si O O Si O Si O O Si O Si O Si O O O O O O O Si Si O Si O Si Si Si O O O Si Si O Si O O O O Si O O Si O O O O O O Si O O O O O Si O Hf O O O O Hf Hf Hf O O O O O Hf O Hf O Hf O O O O Hf Hf O O Hf O O O Hf Hf Hf O O O O Hf O O Hf O O Hf Hf O O O O O O O O Hf O Hf O O O O Hf O O O Hf Hf O Hf O O Hf O Sr Sr O O Sr O O O O Sr O O Sr Ti O O Ti Sr", "tags": "010111000101001111101011001110110110000000100001010000011011101101010011221212221111212121112222121211121222112221121122122111121112122122211212111111111111111111", "positions_angstrom": [[4.548, 9.423, 6.365], [9.85, 3.485, 9.437], [1.286, 8.733, 8.974], [0.644, 2.554, 9.859], [4.857, 2.162, 12.895], [3.558, 1.362, 10.79], [8.358, 1.677, 8.535], [8.595, 7.397, 7.828], [8.01, 4.345, 7.64], [4.42, 6.522, 10.372], [7.079, 8.586, 5.875], [0.391, 1.791, 11.263], [4.397, 6.359, 8.752], [4.321, 5.8, 7.255], [3.81, 8.584, 12.325], [3.819, 1.012, 12.337], [8.968, 8.878, 9.987], [6.98, 8.425, 12.37], [9.874, 6.128, 11.836], [0.946, 1.65, 8.517], [9.343, 7.506, 9.316], [2.76, 8.645, 8.286], [5.975, 1.256, 9.801], [4.097, 3.43, 13.636], [8.089, 6.135, 5.649], [7.242, 4.876, 6.296], [4.627, 7.554, 13.305], [4.54, 2.234, 9.808], [4.492, 10.051, 12.452], [6.336, 0.711, 5.393], [4.068, 8.075, 10.798], [3.144, 5.74, 10.943], [6.229, 2.314, 7.432], [2.23, 8.651, 12.759], [2.748, 3.913, 12.769], [0.662, 1.818, 6.906], [0.393, 9.435, 6.299], [3.767, 2.085, 8.367], [6.037, 2.273, 5.835], [2.039, 2.406, 6.33], [8.977, 3.139, 8.104], [6.831, 1.205, 8.433], [0.813, 8.974, 11.947], [0.237, 0.528, 6.0], [6.647, 10.227, 7.812], [4.456, 2.57, 5.694], [3.451, 2.866, 6.949], [10.128, 1.342, 12.659], [1.895, 8.942, 5.857], [2.161, 4.581, 11.384], [9.952, 2.892, 6.821], [6.951, 3.549, 5.323], [3.434, 4.455, 7.232], [9.718, 8.455, 5.706], [8.378, 7.651, 6.241], [5.048, 3.624, 10.337], [1.883, 3.564, 10.165], [3.227, 8.516, 6.712], [0.193, 1.986, 14.106], [0.768, 5.239, 11.879], [2.525, 1.056, 13.284], [3.613, 6.975, 6.385], [5.127, 4.578, 13.865], [5.77, 6.223, 11.309], [6.135, 9.835, 6.314], [9.084, 6.238, 10.403], [0.512, 7.299, 9.15], [10.428, 7.641, 12.224], [0.296, 9.447, 7.912], [5.799, 5.492, 6.689], [6.172, 7.147, 12.695], [1.32, 9.397, 10.463], [1.306, 0.129, 22.147], [5.141, 8.883, 21.668], [8.449, 5.07, 18.906], [10.438, 0.133, 23.62], [2.542, 7.047, 16.001], [9.143, 1.879, 23.247], [1.305, 7.129, 22.146], [9.143, 8.877, 23.25], [3.379, 5.212, 17.865], [6.281, 3.619, 19.946], [3.608, 3.607, 19.819], [6.276, 8.592, 17.995], [5.186, 7.132, 23.626], [7.357, 6.917, 18.31], [7.998, 0.129, 23.676], [4.719, 5.317, 19.561], [2.418, 1.879, 21.864], [10.259, 5.584, 19.523], [3.733, 0.137, 19.682], [9.927, 6.654, 15.133], [10.438, 7.132, 23.621], [7.998, 3.63, 23.674], [3.89, 8.878, 23.251], [6.554, 7.129, 22.152], [1.045, 7.172, 20.018], [10.39, 5.385, 21.663], [2.351, 0.13, 18.134], [7.666, 1.879, 21.864], [0.938, 8.9, 17.872], [9.142, 7.466, 19.052], [7.215, 3.697, 18.024], [1.305, 3.629, 22.146], [4.92, 8.916, 19.489], [7.997, 7.128, 23.677], [5.186, 0.131, 23.625], [7.667, 5.38, 21.863], [1.192, 3.256, 16.128], [4.854, 1.866, 19.509], [7.668, 8.878, 21.864], [5.186, 3.631, 23.626], [3.89, 5.378, 23.252], [0.748, 3.654, 19.861], [6.027, 2.108, 17.843], [3.891, 1.878, 23.253], [9.824, 2.356, 16.314], [0.884, 5.485, 17.93], [10.391, 8.883, 21.664], [5.14, 5.384, 21.669], [0.732, 1.716, 17.979], [10.438, 3.63, 23.619], [2.745, 3.63, 23.674], [7.555, 6.654, 16.328], [2.004, 0.374, 16.008], [10.117, 1.666, 19.594], [5.971, 5.347, 17.911], [6.555, 0.128, 22.153], [6.197, 0.161, 19.981], [8.809, 2.426, 18.209], [6.276, 7.015, 20.058], [2.746, 0.129, 23.675], [2.368, 7.144, 17.933], [10.39, 1.884, 21.662], [2.419, 8.879, 21.86], [8.986, 5.364, 12.95], [9.142, 5.379, 23.248], [6.554, 3.63, 22.152], [5.139, 1.884, 21.668], [2.157, 3.614, 18.209], [3.516, 8.958, 17.882], [2.745, 7.129, 23.674], [10.371, 8.933, 19.576], [2.418, 5.379, 21.862], [5.015, 6.321, 15.614], [1.393, 5.342, 14.766], [0.002, 10.177, 12.734], [8.576, 1.632, 12.485], [0.3, 9.084, 15.414], [3.46, 2.92, 15.031], [3.312, 1.944, 17.972], [3.772, 7.11, 19.549], [1.118, 0.157, 19.98], [7.601, 10.226, 11.251], [6.858, 6.308, 13.893], [9.089, 10.463, 19.456], [6.867, 3.944, 12.032], [8.428, 5.778, 14.95], [9.271, 0.532, 16.097], [8.451, 3.947, 15.984], [2.006, 1.78, 14.919], [7.442, 0.164, 17.712]]}, "structure_after_r2SCAN": {"cell_angstrom": [10.5, 10.5, 29.0], "elements": "O O Si Si O O O O O Si O O O Si Si Si O O Si O Si O O Si O Si O Si O O O O O O O Si Si O Si O Si Si Si O O O Si Si O Si O O O O Si O O Si O O O O O O Si O O O O O Si O Hf O O O O Hf Hf Hf O O O O O Hf O Hf O Hf O O O O Hf Hf O O Hf O O O Hf Hf Hf O O O O Hf O O Hf O O Hf Hf O O O O O O O O Hf O Hf O O O O Hf O O O Hf Hf O Hf O O Hf O Sr Sr O O Sr O O O O Sr O O Sr Ti O O Ti Sr", "tags": "010111000101001111101011001110110110000000100001010000011011101101010011221212221111212121112222121211121222112221121122122111121112122122211212111111111111111111", "positions_angstrom": [[4.548, 9.423, 6.365], [9.881, 3.527, 9.396], [1.286, 8.733, 8.974], [0.579, 2.502, 9.856], [4.495, 1.993, 13.015], [3.533, 1.144, 10.722], [8.358, 1.677, 8.535], [8.595, 7.397, 7.828], [8.01, 4.345, 7.64], [4.273, 6.554, 10.327], [7.079, 8.586, 5.875], [0.074, 1.627, 11.105], [4.397, 6.359, 8.752], [4.321, 5.8, 7.255], [3.531, 8.472, 12.301], [3.522, 0.876, 12.307], [8.928, 8.771, 10.055], [6.952, 8.212, 12.809], [9.738, 5.944, 11.713], [0.946, 1.65, 8.517], [9.338, 7.449, 9.296], [2.76, 8.645, 8.286], [5.94, 1.218, 9.777], [3.742, 3.141, 13.955], [8.089, 6.135, 5.649], [7.242, 4.876, 6.296], [4.419, 7.395, 13.169], [4.483, 2.134, 9.833], [4.218, 9.921, 12.555], [6.336, 0.711, 5.393], [3.781, 8.07, 10.745], [3.127, 5.623, 10.946], [6.229, 2.314, 7.432], [1.968, 8.492, 12.722], [2.642, 3.957, 12.944], [0.662, 1.818, 6.906], [0.393, 9.435, 6.299], [3.767, 2.085, 8.367], [6.037, 2.273, 5.835], [2.039, 2.406, 6.33], [8.977, 3.139, 8.104], [6.831, 1.205, 8.433], [0.585, 8.812, 11.851], [0.237, 0.528, 6.0], [6.647, 10.227, 7.812], [4.456, 2.57, 5.694], [3.451, 2.866, 6.949], [9.678, 1.067, 12.332], [1.895, 8.942, 5.857], [2.138, 4.493, 11.468], [9.952, 2.892, 6.821], [6.951, 3.549, 5.323], [3.434, 4.455, 7.232], [9.718, 8.455, 5.706], [8.378, 7.651, 6.241], [4.934, 3.48, 10.501], [1.875, 3.356, 10.348], [3.227, 8.516, 6.712], [-0.417, 1.749, 13.78], [0.694, 5.156, 11.782], [2.07, 0.918, 12.986], [3.613, 6.975, 6.385], [4.824, 4.057, 14.663], [5.708, 6.445, 11.071], [6.135, 9.835, 6.314], [9.043, 6.126, 10.256], [0.512, 7.299, 9.15], [10.223, 7.464, 12.205], [0.296, 9.447, 7.912], [5.799, 5.492, 6.689], [5.994, 6.988, 12.608], [1.232, 9.366, 10.462], [0.106, -0.355, 21.638], [3.94, 8.399, 21.158], [7.329, 4.563, 18.377], [9.237, -0.352, 23.11], [1.615, 6.564, 15.573], [7.943, 1.394, 22.738], [0.105, 6.645, 21.636], [7.943, 8.393, 22.74], [2.256, 4.754, 17.449], [5.169, 3.108, 19.464], [2.521, 3.13, 19.368], [5.144, 8.076, 17.445], [3.986, 6.648, 23.116], [6.264, 6.428, 17.883], [6.797, -0.356, 23.166], [3.56, 4.888, 19.075], [1.217, 1.395, 21.354], [9.127, 5.095, 19.016], [2.562, -0.386, 19.247], [9.136, 6.388, 15.085], [9.238, 6.648, 23.111], [6.797, 3.145, 23.165], [2.69, 8.393, 22.741], [5.354, 6.645, 21.642], [-0.102, 6.695, 19.515], [9.19, 4.9, 21.153], [1.213, -0.381, 17.682], [6.465, 1.395, 21.354], [-0.19, 8.423, 17.376], [7.999, 6.949, 18.684], [6.001, 3.193, 17.617], [0.105, 3.145, 21.637], [3.8, 8.437, 18.974], [6.797, 6.644, 23.167], [3.986, -0.353, 23.115], [6.466, 4.896, 21.353], [0.414, 2.782, 15.811], [3.692, 1.331, 19.024], [6.468, 8.394, 21.354], [3.986, 3.147, 23.117], [2.689, 4.894, 22.743], [-0.409, 3.155, 19.371], [4.873, 1.587, 17.359], [2.69, 1.394, 22.743], [8.947, 1.908, 15.789], [-0.226, 4.99, 17.445], [9.191, 8.399, 21.154], [3.939, 4.9, 21.159], [-0.419, 1.174, 17.477], [9.237, 3.146, 23.109], [1.545, 3.146, 23.165], [6.603, 6.262, 15.937], [1.04, -0.129, 15.56], [8.914, 1.182, 19.04], [4.862, 4.903, 17.476], [5.355, -0.356, 21.643], [5.045, -0.338, 19.462], [7.672, 1.995, 17.599], [5.094, 6.57, 19.569], [1.545, -0.356, 23.165], [1.229, 6.69, 17.45], [9.19, 1.4, 21.152], [1.219, 8.395, 21.35], [8.88, 5.095, 12.766], [7.942, 4.895, 22.739], [5.354, 3.145, 21.642], [3.939, 1.4, 21.159], [1.079, 3.158, 17.799], [2.414, 8.491, 17.388], [1.544, 6.644, 23.164], [9.217, 8.458, 19.066], [1.218, 4.895, 21.352], [4.079, 6.274, 15.379], [0.398, 4.846, 14.454], [-0.356, 9.967, 12.536], [8.123, 1.268, 12.071], [-0.878, 8.722, 14.833], [2.837, 2.352, 15.047], [2.16, 1.426, 17.582], [2.604, 6.664, 19.071], [-0.082, -0.321, 19.494], [7.132, 9.775, 11.114], [6.422, 5.64, 13.365], [7.93, 9.968, 18.782], [6.686, 3.487, 12.183], [7.733, 5.422, 14.741], [8.203, 0.182, 15.429], [7.927, 3.596, 15.235], [1.335, 1.381, 14.671], [6.31, -0.308, 16.986]]}, "run_times": ["melt and quench of 2 cells with the learned potential PET-MAD, 64 runs (162 atoms): 2,042 to 5,028 s each on 4 vCPUs (AMD EPYC, Intel Xeon).", "r²SCAN relaxation, 128 runs (162 atoms): 118 to 1,230 s each on 16 vCPUs (AMD EPYC, Intel Xeon).", "HSE06 single point, 4 runs (162 atoms): 370 to 527 s each on 16 vCPUs (AMD EPYC)."]}